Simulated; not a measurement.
{"formula": "K4Tl3Cl8", "space_group": "C2/m", "property": "electric field gradients and quadrupole couplings", "method": {"name": "r²SCAN+rVV10", "program": "dft", "known_error": "In our tests on 74 crystals, 83 quadrupole couplings of various elements lay typically 10% from the measured ones, and within 25% four times in five, though small ones can be far off."}, "notes": ["The gradients are for atoms at rest. Vzz is the tensor's principal value of largest size. A coupling is the size of eQVzz/h, for the isotope's tabulated quadrupole moment Q (Stone, IAEA, INDC(NDS)-0833, 2021). A site's number counts its element's sites in the structure's order.", "Spin–orbit coupling is left out, which can move the gradients at and beside Tl. In our tests it moved some heavy elements' by next to nothing, and Bi's in Bi₂Se₃ by over half.", "We haven't compared a gradient at Tl1 and Tl2 with measurement, so the known error doesn't cover it."], "values": {"sites": {"K1": {"Vzz_1e21_V_per_m2": -0.52, "asymmetry": 0.25, "isotope": "39K", "quadrupole_coupling_size_MHz": 0.762, "highest_NQR_line_MHz": 0.385}, "K2": {"Vzz_1e21_V_per_m2": -0.79, "asymmetry": 0.07, "isotope": "39K", "quadrupole_coupling_size_MHz": 1.16, "highest_NQR_line_MHz": 0.579}, "K3": {"Vzz_1e21_V_per_m2": -0.63, "asymmetry": 0.34, "isotope": "39K", "quadrupole_coupling_size_MHz": 0.914, "highest_NQR_line_MHz": 0.466}, "Tl1": {"Vzz_1e21_V_per_m2": -7.62, "asymmetry": 0.09}, "Tl2": {"Vzz_1e21_V_per_m2": 4.76, "asymmetry": 0.42}, "Cl1": {"Vzz_1e21_V_per_m2": 5.69, "asymmetry": 0.45, "Vzz_axis": "towards a neighbouring Tl", "isotope": "35Cl", "quadrupole_coupling_size_MHz": 11.2, "highest_NQR_line_MHz": 5.81}, "Cl2": {"Vzz_1e21_V_per_m2": 10.9, "asymmetry": 0.22, "Vzz_axis": "along a (towards a neighbouring Tl)", "isotope": "35Cl", "quadrupole_coupling_size_MHz": 21.5, "highest_NQR_line_MHz": 10.9}, "Cl3": {"Vzz_1e21_V_per_m2": 8.87, "asymmetry": 0.59, "Vzz_axis": "along b (towards a neighbouring Tl)", "isotope": "35Cl", "quadrupole_coupling_size_MHz": 17.5, "highest_NQR_line_MHz": 9.25}, "Cl4": {"Vzz_1e21_V_per_m2": 3.98, "asymmetry": 0.54, "Vzz_axis": "along a (along its bonds to K and Tl)", "isotope": "35Cl", "quadrupole_coupling_size_MHz": 7.85, "highest_NQR_line_MHz": 4.12}}}, "structure": {"cell": {"a": 12.171, "b": 12.267, "c": 8.667, "beta": 134.06}, "sites": [["K", "2a", 0, 0, 0], ["K", "2d", 0, 0.5, 0.5], ["K", "4e", 0.25, 0.25, 0], ["Tl", "2b", 0, 0.5, 0], ["Tl", "4f", 0.25, 0.25, 0.5], ["Cl", "4g", 0, 0.2471, 0], ["Cl", "4h", 0, 0.2507, 0.5], ["Cl", "4i", 0.2471, 0, 0.4967], ["Cl", "4i", 0.2586, 0, 0.0162]], "relaxed_in": "r²SCAN+rVV10", "starting_structure": "a calculated one from the Alexandria database"}, "ground_state": {"method": "r²SCAN+rVV10", "program": "dft", "energy_above_hull_meV_per_atom": 87, "magnetic_order": "none"}, "notes_on_the_results": {"notes": ["By Löwdin's projections, Cl1's p orbital along the axis of Vzz holds 1.77 electrons, and the two across it 1.90 each on average; Cl2's p orbital along the axis of Vzz holds 1.71 electrons, and the two across it 1.93 each on average; Cl3's p orbital along the axis of Vzz holds 1.72 electrons, and the two across it 1.90 each on average. These counts move charge from anions to cations, so they compare only between sites with like neighbours, and to about 0.03 electron. In our tests such counts followed large changes of a gradient, but not always those of about 10%.", "At K1, K2, K3, Tl1 and Tl2, a coarser mesh of k-points may change the gradient by up to a quarter, or by 0.04 × 10²¹ V/m² where it is small."]}, "run_times": {"this_property": ["r²SCAN+rVV10 single point with electric field gradients, 2 runs (15 atoms): 26 s (192 k-points) and 45 s (432 k-points) on 16 vCPUs (Intel Xeon).", "r²SCAN+rVV10 single point (15 atoms, 192 k-points, spin-polarised): 2.4 min on 16 vCPUs (Intel Xeon).", "Together these used 57 vCPU-minutes."]}}